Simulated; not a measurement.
{"formula": "SrBi4Si3O13", "space_group": "P6_3", "property": "relaxed structure and formation energy", "method": {"name": "r²SCAN", "program": "dft", "known_error": "On oxides and halides in our tests, it missed measured formation enthalpies by 0.07 eV per atom and volumes by 1% on average. Its competing phases and elements may have used any of our builds. Put on one zero, their energies agreed within 0.13 meV per atom in nine of ten, but about one magnetic run in fifty ended in another state."}, "notes": ["A learned potential took the relaxation's first steps, and DFT finished it. No distortion of lower symmetry was looked for, except any that an order of spins or orbitals brings, so the crystal may be unstable against one.", "The values with spin–orbit coupling rest on a further run, with no atom moved. All the others leave it out. In our tests on four compounds of Pb, formation energies lay 0.12 eV per atom below measured enthalpies on average without the coupling, and 0.03 below with it.", "The hull is built from a list of measured and predicted phases of these elements, in the same method. Most of those were relaxed by a learned potential and then loosely by DFT, which in a few left the potential's cell as it was.", "Without spin–orbit coupling, which lowers free atoms of Tl, Pb, Bi and Po, the cohesive energy is too high.", "A label such as Bi1 counts that element's sites, in the structure's order.", "Our list of phases has no other structure of this formula, so none was compared.", "With spin–orbit coupling a gap in r²SCAN is usually too narrow, so it needn't be nearer the real one than the gap without."], "caution": "Some of these results are doubtful; see the notes after them.", "structure": {"cell": {"a": 9.671, "c": 7.227}, "sites": [["Sr", "2b", "1/3", "2/3", -0.0046], ["Bi", "2b", "1/3", "2/3", 0.4825], ["Bi", "6c", 0.0137, 0.2385, 0.7901], ["Si", "6c", 0.0231, 0.6214, 0.752], ["O", "2a", 0, 0, 0.3497], ["O", "6c", 0.0697, 0.7395, 0.5704], ["O", "6c", 0.0984, 0.7513, 0.9223], ["O", "6c", 0.1179, 0.5228, 0.7431], ["O", "6c", 0.1678, 0.4939, 0.2703]], "relaxed_in": "r²SCAN", "before_relaxation": {"source": "a guess, made by putting other elements into another crystal's structure, and relaxing or resizing it with learned potentials", "space_group": "P6_3", "cell": {"a": 9.687, "c": 7.207}, "sites": [["Sr", "2b", "1/3", "2/3", 0], ["Bi", "2b", "1/3", "2/3", 0.4884], ["Bi", "6c", 0.0137, 0.2392, 0.7885], ["Si", "6c", 0.0236, 0.6214, 0.7529], ["O", "2a", 0, 0, 0.3483], ["O", "6c", 0.0714, 0.739, 0.5698], ["O", "6c", 0.0982, 0.7518, 0.9232], ["O", "6c", 0.1198, 0.5241, 0.7431], ["O", "6c", 0.1662, 0.4951, 0.2704]]}}, "values": {"formation_energy_eV_per_atom": -2.293, "energy_above_hull_meV_per_atom": 7, "cohesive_energy_eV_per_atom": 5.24, "band_gap_eV": 4.13, "gap_is_direct": false, "least_direct_gap_eV": 4.3, "density_g_per_cm3": 6.9, "volume_Å3_per_atom": 13.94, "magnetic_order": "none", "formation_energy_with_spin_orbit_eV_per_atom": -2.197, "band_gap_with_spin_orbit_eV": 3.48, "least_direct_gap_with_spin_orbit_eV": 3.58, "dimensions_of_bonding": 3, "is_polar": true, "nearest_neighbours_Å": {"Si–O": 1.62, "Bi–O": 2.19, "Sr–O": 2.57}, "neighbours": {"Sr": "9 O (3 at 2.57, 3 at 2.59 and 3 at 2.82 Å)", "Bi1": "9 O (3 at 2.24, 3 at 2.63 and 3 at 3.03 Å)", "Bi2": "7 O at 2.19 to 3.01 Å [2 more O at 3.51 to 3.54 Å]", "Si": "4 O (2 at 1.62 and 2 at 1.65 Å) [SiO₄ tetrahedron, angles 102 to 113°]", "O1": "3 Bi at 2.28 Å", "O2": "1 Si at 1.65 Å and 3 Bi (1 at 2.23, 1 at 2.62 and 1 at 3.03 Å)", "O3 and O5": "1 Si at 1.62 to 1.65 Å, 2 Bi (1 at 2.19 to 2.24 and 1 at 2.89 to 3.01 Å) and 1 Sr at 2.57 to 2.82 Å", "O4": "1 Si at 1.62 Å, 2 Bi at 2.43 and 2.63 Å and 1 Sr at 2.59 Å"}, "shortest_distances_of_other_pairs_Å": {"Bi–Si": 3.07, "Sr–Si": 3.31, "Sr–Bi": 3.52, "Bi–Bi": 3.89}, "lowest_mixture_of_other_formulas": [{"formula": "Bi4Si3O12", "space_group": "I-43d", "share_of_atoms": 0.566, "formation_energy_eV_per_atom": -2.179, "structure_is_from": "the Materials Project"}, {"formula": "SrSiO3", "space_group": "C2/c", "share_of_atoms": 0.238, "formation_energy_eV_per_atom": -3.271, "structure_is_from": "the Materials Project"}, {"formula": "Bi12SiO20", "space_group": "I23", "share_of_atoms": 0.196, "formation_energy_eV_per_atom": -1.469, "structure_is_from": "the Materials Project"}], "energy_above_that_mixture_meV_per_atom": 7}, "notes_on_the_results": {"notes": ["Through its 9 O, Sr shares faces with 2 Bi, edges with 6 Bi and 3 Si, and corners with 3 Si. Through its 9 O, Bi1 shares faces with 2 Sr, edges with 6 Bi and 3 Si, and corners with 3 Si. Through its 7 O, Bi2 shares edges with 2 Sr, 2 Bi and 1 Si, and corners with 6 Bi and 4 Si. Through its 4 O, Si shares edges with 1 Sr and 2 Bi, and corners with 1 Sr and 5 Bi.", "The formation energy is relative to fcc Sr (ferromagnetic in r²SCAN, unlike the real metal; the moments lower that metal by about 8 meV per Sr atom), rhombohedral Bi, diamond Si and O₂ molecules.", "The relaxed crystal is itself among the listed phases, one built by analogy with a form of SrLa₄Si₃O₁₃.", "No moments survive from a start with parallel spins.", "The band gap is indirect, from a point near k = (0.5, 0, 0.39) to a point near k = (0, 0, 0.16). The least direct gap lies at a point near k = (0.07, 0.33, 0.28). Here k is in the reciprocal axes of the conventional cell.", "Its band edges weren't searched for again with spin–orbit coupling, so its gap with that may be too wide.", "Without spin–orbit coupling, a wide gap in r²SCAN of an oxide of Bi is typically within about 10% of the measured edge of absorption."]}, "run_times": {"relaxation_and_ground_state": ["The learned potential PET-MAD, first guess at the structure, which DFT may not use (42 atoms): 12 s on 4 vCPUs (AMD EPYC).", "r²SCAN single point, 2 runs (42 atoms): 16 s (80 k-points) and 24 s (36 k-points, spin-polarised) on 16 vCPUs (AMD EPYC).", "r²SCAN single point (42 atoms, 12 k-points): 19 s on 4 vCPUs (AMD EPYC).", "r²SCAN relaxation (42 atoms, 36 k-points, 6 steps): 24 s on 16 vCPUs (AMD EPYC).", "r²SCAN single point with band energies, 3 runs (42 atoms, 36 k-points): from 37 s (bands at 42 k-points) to 58 s (bands at 60 k-points) on 16 vCPUs (AMD EPYC), summing to 2.3 min.", "r²SCAN+SOC single point with band energies (42 atoms, 12 k-points, bands at 12 k-points): 42 s on 16 vCPUs (AMD EPYC).", "Together these used 67 vCPU-minutes."]}}